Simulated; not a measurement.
{"title": "an adsorbed PtF₂ taking F from the terrace, and leaving as PtF₃, on Pt(111) with 4 F on the cell's terrace", "sort": "a metal adatom's uptake of a ligand, and its desorption", "process": "chemical etching, by neutral molecules or atoms in a vacuum, with no ions, light or solvent", "equation": "*PtF₂ + *F → PtF₃(g)", "notation": "A star marks an atom or group that is bound to the metal, and (g) one molecule in the gas. The adatom is written with every ligand that touches it, whether or not that also touches the terrace.", "surface": "Pt(111), with one Pt adatom as *PtF₂, and 4 further F on the terrace in each cell (3.7 per nm²). A learned potential relaxed 240 arrangements, and DFT 3 of the lowest that have just those ligands on the adatom, a further F near it and a whole terrace. The lowest that kept those ligands and the terrace in DFT began the search for paths. But the energies count from a form that r²SCAN+rVV10 puts about 0.10 eV lower. It came from a later check, which compared the minima that DFT had already met with any new ones that a learned potential proposed and DFT relaxed, with the further F at any distance. Another may be lower still.", "series": [{"series": "A metal's adatom takes a ligand from the terrace and desorbs (the element that it takes: F; the atoms of that element that it already has: 2; its other ligands, which are O atoms: 0; the atoms of that element on the cell's terrace: 4)", "what_changes": "the metal and its face", "here": "Pt on Pt(111)"}, {"series": "A metal's adatom takes a ligand from the terrace and desorbs (the metal and its face: Pt on Pt(111); the atoms of that element that it already has: 2; its other ligands, which are O atoms: 0; the atoms of that element on the cell's terrace: 4)", "what_changes": "the element that it takes", "here": "F"}, {"series": "A metal's adatom takes a ligand from the terrace and desorbs (the metal and its face: Pt on Pt(111); the element that it takes: F; its other ligands, which are O atoms: 0; the atoms of that element on the cell's terrace: 4)", "what_changes": "the atoms of that element that it already has", "here": 2}, {"series": "A metal's adatom takes a ligand from the terrace and desorbs (the metal and its face: Pt on Pt(111); the element that it takes: F; the atoms of that element that it already has: 2; its other ligands, which are O atoms: 0)", "what_changes": "the atoms of that element on the cell's terrace", "here": 4}], "method": {"slab": "The slab was cut from the bulk crystal, with 4 atomic layers. The lowest 2 are held at the bulk's places. For this record DFT relaxed all but the 32 held atoms of the slab's 71 (Pt₆₅F₆), in a periodic cell of 11.10 by 11.10 Å at 120° (1.07 nm²) that is 22.5 Å high.", "dft": "Plane-wave PAW DFT, with a cutoff of 570 eV (around which the plane waves fade out), a 3×3 mesh of k-points centred on Γ, Gaussian smearing of 0.2 eV and a dipole correction. Each gas is one molecule in a box, at the same cutoff. Structures were converged on r²SCAN+rVV10's own forces, to 0.03 eV/Å unless a doubt says otherwise, by our optimiser, in which a learned potential only chooses the next point. Each energy is then a single point with a search for lower electronic states, magnetic ones included. The values in rev-vdW-DF2 and RPBE are such single points on r²SCAN+rVV10's structures, and not those methods' own minima or saddles. RPBE has no dispersion term, so can put a state that dispersion binds, as it does a large adsorbed molecule, far too high.", "search": "Paths were searched with the potential PET-MAD (PET-MAD-S 1.6, learned from r²SCAN without spin), with D3(BJ) added. From 6 choices of reacting atoms it relaxed 385 poses with the bonds half made, tried to climb from 20 of them to saddles, and drove the bonds from 40 other starts, and found 46 paths, repeats included. The choices were of these sorts: with F pulled along the terrace; with F pulled off the terrace. 5 of the lowest paths were then tried in DFT. Each saddle has a negative curvature in DFT, and was followed down on both sides. A lower path, or another reaction altogether, may exist. Beside those counts, a second search from 56 new starts, with another learned potential, offered DFT one further path. A further search with the first potential set a terrace's F down all around the group, and pulled it in from 8 places where it came to rest. That gave no path, or none that looked clearly better, for DFT to follow. The path from those searches leaves out a move of over 1 Å on the terrace. So a learned potential tried 263 hops, turns and uptakes, in search of a whole route, with any minima that the terrace's symmetry or an exchange of like atoms relates taken as one. DFT sized 1 route, by a few steps of relaxation at new minima, and across the proposed modes of new saddles. The record gives the best that DFT then followed, with each saddle converged and followed down on both sides. Not every saddle's vibrations were calculated, and at those without, only a few directions were tested for a second negative curvature.", "zero_point_terms": "They are harmonic, from the vibrations of 7 atoms at and around the reacting bonds, with all the others held.", "warnings": "The optimiser's points go through the program's interface for dynamics, which can warn of a trajectory's energy whenever the search jumps to an unrelated structure. A real change of electronic state at a given structure shows against its single point, and is then listed as a doubt."}, "known_errors": ["This sort of step hasn't been checked against measurements. In a related check of 14 measured bonds of H, O, Cl and I atoms to metals, r²SCAN+rVV10 overbound by a mean 12% (28% in the four with a halogen), where RPBE erred by 5%.", "In 25 such steps whose site and path were searched again, from other seeds and harder, the barrier moved by a mean 0.09 eV (16%). It fell by 0.1 to 0.2 eV in four, and rose by 0.1 to 0.5 eV in six. ", "Energies are electronic ones, extrapolated to no smearing, with no zero-point, thermal or entropy terms and no spin–orbit coupling. They hold for this slab and coverage, and the slab's size wasn't varied for this case.", "The adatom stands for one that a step edge, an ion or earlier etching has supplied, and the cost of making it isn't included. Real metals often etch through a thicker reacted layer, or as dimers and trimers, which weren't calculated."], "doubts": ["The leaving molecule has an open shell, for which semilocal DFT without spin–orbit coupling is less sure. That bears only on the energies to the gas.", "Some of these results are doubtful; see the notes after them."], "reacting_bonds": {"mechanism_searched": "The adatom binds one more F, which may also stay bound to the terrace. The path ends at the adsorbed PtF₃, if that has a minimum, and the desorption is then given only as an energy.", "bonds_to_form": ["Pt65–F68"], "bonds_free_to_break_or_stay": ["Pt49–F68"]}, "outcome": "4 saddles were found on the path. The step's largest rise is from the path's end to the products apart. At the path's end the new ligand is clear of the terrace.", "values": [{"quantity": "barrier", "definition": "The energy of saddle 4 less that of the surface before the step. It's the path's largest rise from a minimum to a later saddle.", "eV": {"r²SCAN+rVV10": 0.71, "rev-vdW-DF2": 0.66, "RPBE": 0.73}, "agreement": "The slab's 2 methods with dispersion span 0.05 eV, or 7% of r²SCAN+rVV10's value.", "zero_point_term_to_add_eV": {"r²SCAN+rVV10": -0.02}}, {"quantity": "reverse barrier", "definition": "The energy of saddle 4 less that of the path's end. It's the largest such rise on the way back from the path's end, from a minimum that has the new bond, and before any clearly lower one that lacks it.", "eV": {"r²SCAN+rVV10": 0.91, "rev-vdW-DF2": 0.96, "RPBE": 1.18}, "agreement": "The slab's 2 methods with dispersion span 0.05 eV, or 5% of r²SCAN+rVV10's value.", "zero_point_term_to_add_eV": {"r²SCAN+rVV10": -0.03}}, {"quantity": "largest rise", "definition": "Each method's own largest rise from one state to a later one, between the reactants and the products, among the states that it calculated. In r²SCAN+rVV10 it's from the path's end to the products apart.", "eV": {"r²SCAN+rVV10": 3.75, "rev-vdW-DF2": 3.25, "RPBE": 1.94}, "agreement": "The slab's 2 methods with dispersion span 0.50 eV, or 13% of r²SCAN+rVV10's value.", "zero_point_term_to_add_eV": {"r²SCAN+rVV10": -0.04}}, {"quantity": "reaction energy", "definition": "The energy of the products apart less that of the surface before the step. It's negative where the step releases energy. The surface after is the lowest of 3 relaxed forms.", "eV": {"r²SCAN+rVV10": 3.54, "rev-vdW-DF2": 2.96, "RPBE": 1.48}, "agreement": "The slab's 2 methods with dispersion agree on the sign, and span 0.58 eV, or 16% of r²SCAN+rVV10's value. RPBE, without dispersion, has the same sign as r²SCAN+rVV10.", "zero_point_term_to_add_eV": {"r²SCAN+rVV10": -0.04}}, {"quantity": "reaction energy before anything leaves", "definition": "The energy of the path's end less that of the surface before the step. The path's end may not be the adsorbed product's lowest form.", "eV": {"r²SCAN+rVV10": -0.2, "rev-vdW-DF2": -0.3, "RPBE": -0.45}, "agreement": "The slab's 2 methods with dispersion agree on the sign, and span 0.10 eV, or 50% of r²SCAN+rVV10's value. RPBE, without dispersion, has the same sign as r²SCAN+rVV10.", "zero_point_term_to_add_eV": {"r²SCAN+rVV10": 0.01}}, {"quantity": "desorption energy of what leaves", "definition": "The energy of the products apart less that of the path's end. It includes the surface's relaxation afterwards, and no barrier to it was searched for. The path's end may not be the adsorbed product's lowest form.", "eV": {"r²SCAN+rVV10": 3.75, "rev-vdW-DF2": 3.25, "RPBE": 1.94}, "agreement": "The slab's 2 methods with dispersion agree on the sign, and span 0.50 eV, or 13% of r²SCAN+rVV10's value. RPBE, without dispersion, has the same sign as r²SCAN+rVV10.", "zero_point_term_to_add_eV": {"r²SCAN+rVV10": -0.04}}], "rate_constants": {"about": "log₁₀ of rates in s⁻¹ over one saddle at one site, by harmonic transition-state theory. Each takes its method's energies, and r²SCAN+rVV10's quantum vibrations of the atoms that the zero-point terms cover, with those under 50 cm⁻¹ raised to that. The spread is that of the methods with dispersion. It isn't the whole error, since tunnelling, other paths, anharmonic motion and the other atoms' entropy are left out. None is given where a barrier is too low for the theory, or from a molecule that the method binds by under 3kT. They haven't been checked against measurements, and aren't rates of growth or etching.", "tables": [{"of": "From the surface before the step over saddle 4. The products lie above this saddle, so the whole step can be far slower.", "rates": [{"celsius": 25, "log10_per_second": {"r²SCAN+rVV10": 1.1, "rev-vdW-DF2": 1.8, "RPBE": 0.7}, "spread_in_decades": 0.7}, {"celsius": 250, "log10_per_second": {"r²SCAN+rVV10": 6.2, "rev-vdW-DF2": 6.6, "RPBE": 6.0}, "spread_in_decades": 0.4}, {"celsius": 600, "log10_per_second": {"r²SCAN+rVV10": 8.9, "rev-vdW-DF2": 9.1, "RPBE": 8.7}, "spread_in_decades": 0.2}]}, {"of": "Backwards from the path's end over saddle 4.", "rates": [{"celsius": 25, "log10_per_second": {"r²SCAN+rVV10": -2.3, "rev-vdW-DF2": -3.2, "RPBE": -6.9}, "spread_in_decades": 0.9}, {"celsius": 250, "log10_per_second": {"r²SCAN+rVV10": 4.2, "rev-vdW-DF2": 3.7, "RPBE": 1.6}, "spread_in_decades": 0.5}, {"celsius": 600, "log10_per_second": {"r²SCAN+rVV10": 7.7, "rev-vdW-DF2": 7.4, "RPBE": 6.1}, "spread_in_decades": 0.3}]}]}, "notes": ["In the surface after the step the other adsorbed F atoms are in the lowest arrangement that was relaxed for this record, so the energies to the gas include their rearranging.", "A separate search found no form of the adsorbed product that lies more than 0.05 eV below the path's end in r²SCAN+rVV10."], "states": {"about": "All of these are r²SCAN+rVV10's, unless a key names another method. An atom's number is its place in the cell, and a bonded neighbour is any atom within about 1.3 times the sum of the covalent radii, which at a saddle can be a mere contact. Energies count from the surface before the step, with any arriving gas far away. An imaginary wavenumber is from DFT's curvature along a direction that the optimiser's model gave, so its size is a lower limit. Atoms' moments are Hirshfeld's. Where a molecule has no bound empty level, its LUMO is a state of its box. A d band's centre is taken from 10 eV below the Fermi level to 5 eV above. The dipole is the whole cell's, and is positive where its positive end is on top.", "in_order": [{"state": "the surface before the step", "is": "a minimum", "energy_eV": 0.0, "lengths_Å": {"Pt65–F68": 3.76, "Pt49–F68": 3.41}, "bonded_neighbours_Å": {"Pt49": "9 Pt at 2.69 to 2.80", "Pt65": "F67 1.96, F66 1.97, Pt53 2.57, Pt57 2.57", "F68": "Pt54 1.94"}, "bader_charges_e": {"Pt49": 0.03, "Pt65": 0.73, "F68": -0.55}, "work_function_eV": 6.92, "d_band_centres_from_the_fermi_level_eV": {"Pt49": -2.51, "Pt65": -2.03}, "dipole_e_Å": -0.64}, {"state": "the path's start", "is": "a minimum", "energy_eV": 0.0, "lengths_Å": {"Pt65–F68": 3.76, "Pt49–F68": 3.41}}, {"state": "saddle 1", "is": "a saddle", "energy_eV": 0.19, "lengths_Å": {"Pt65–F68": 3.88, "Pt49–F68": 2.32}, "angles_deg": {"Pt49–F68–Pt65": 94}, "imaginary_wavenumber_per_cm": 61, "bonded_neighbours_Å": {"Pt49": "F68 2.32, 9 Pt at 2.69 to 2.88", "Pt65": "F67 1.96, F66 1.97, Pt53 2.57, Pt57 2.58", "F68": "Pt54 2.10, Pt49 2.32"}, "bader_charges_e": {"Pt49": 0.16, "Pt65": 0.72, "F68": -0.58}, "work_function_eV": 6.81, "dipole_e_Å": -0.58}, {"state": "intermediate 1", "is": "a minimum", "energy_eV": 0.01, "lengths_Å": {"Pt65–F68": 4.23, "Pt49–F68": 1.94}, "other_bonds_since_the_reactants": "Pt54–F68 parted"}, {"state": "saddle 2", "is": "a saddle", "energy_eV": 0.15, "lengths_Å": {"Pt65–F68": 4.17, "Pt49–F68": 1.94}, "angles_deg": {"Pt49–F68–Pt65": 91}, "imaginary_wavenumber_per_cm": 82, "bonded_neighbours_Å": {"Pt49": "F68 1.94, 9 Pt at 2.73 to 2.84", "Pt65": "F67 1.97, F66 1.97, Pt53 2.56, Pt57 2.59", "F68": "Pt49 1.94"}, "bader_charges_e": {"Pt49": 0.35, "Pt65": 0.72, "F68": -0.55}, "work_function_eV": 6.83, "dipole_e_Å": -0.59, "other_bonds_since_the_reactants": "Pt54–F68 parted"}, {"state": "intermediate 2", "is": "a minimum", "energy_eV": 0.13, "lengths_Å": {"Pt65–F68": 4.13, "Pt49–F68": 1.94}, "other_bonds_since_the_reactants": "Pt63–F71 formed, and Pt54–F68 parted"}, {"state": "saddle 3", "is": "a saddle", "energy_eV": 0.14, "lengths_Å": {"Pt65–F68": 4.14, "Pt49–F68": 1.94}, "angles_deg": {"Pt49–F68–Pt65": 92}, "imaginary_wavenumber_per_cm": 68, "bonded_neighbours_Å": {"Pt49": "F68 1.94, 9 Pt at 2.74 to 2.82", "Pt65": "F67 1.96, F66 1.97, Pt53 2.57, Pt57 2.59", "F68": "Pt49 1.94"}, "bader_charges_e": {"Pt49": 0.35, "Pt65": 0.71, "F68": -0.55}, "work_function_eV": 6.82, "dipole_e_Å": -0.59, "other_bonds_since_the_reactants": "Pt63–F71 formed, and Pt52–F71 and Pt54–F68 parted"}, {"state": "intermediate 3", "is": "a minimum", "energy_eV": 0.02, "lengths_Å": {"Pt65–F68": 4.15, "Pt49–F68": 1.94}, "other_bonds_since_the_reactants": "Pt63–F71 formed, and Pt52–F71 and Pt54–F68 parted"}, {"state": "saddle 4", "is": "a saddle", "energy_eV": 0.71, "lengths_Å": {"Pt65–F68": 2.25, "Pt49–F68": 2.95}, "angles_deg": {"Pt49–F68–Pt65": 132}, "imaginary_wavenumber_per_cm": 137, "bonded_neighbours_Å": {"Pt49": "9 Pt at 2.66 to 2.82", "Pt65": "F67 1.97, F66 1.97, F68 2.25, Pt57 2.54, Pt53 2.61", "F68": "Pt53 2.23, Pt65 2.25"}, "bader_charges_e": {"Pt49": 0.03, "Pt65": 0.89, "F68": -0.59}, "work_function_eV": 6.96, "dipole_e_Å": -0.67, "other_bonds_since_the_reactants": "Pt53–F68 and Pt63–F71 formed, and Pt52–F71 and Pt54–F68 parted"}, {"state": "the path's end", "is": "a minimum", "energy_eV": -0.2, "lengths_Å": {"Pt65–F68": 1.89, "Pt49–F68": 5.69}, "bonded_neighbours_Å": {"Pt49": "9 Pt at 2.73 to 2.81", "Pt65": "F68 1.89, F67 1.98, F66 1.98, Pt53 2.56, Pt57 2.57", "F68": "Pt65 1.89"}, "bader_charges_e": {"Pt49": -0.02, "Pt65": 1.08, "F68": -0.51}, "work_function_eV": 7.58, "dipole_e_Å": -1.03, "other_bonds_since_the_reactants": "Pt63–F71 formed, and Pt52–F71 and Pt54–F68 parted"}, {"state": "the surface after the step", "is": "a minimum", "bonded_neighbours_Å": {"Pt49": "9 Pt at 2.73 to 2.80"}, "bader_charges_e": {"Pt49": -0.01}, "work_function_eV": 6.95, "dipole_e_Å": -0.67}, {"state": "the leaving gas", "is": "a molecule of PtF₃", "lengths_Å": {"Pt65–F68": 1.86}, "bonded_neighbours_Å": {"Pt65": "F68 1.86, F67 1.86, F66 1.87", "F68": "Pt65 1.86"}, "bader_charges_e": {"Pt65": 1.47, "F68": -0.51}, "moments_muB": {"molecule": 1.0, "Pt65": 0.65, "F67": 0.18, "F68": 0.18}, "homo_lumo_gap_eV": {"r²SCAN+rVV10": 0.67}}]}, "structures": {"about": "Positions in Å of the reacting groups and the atoms that hold them, with the vacuum along +z. The minima and saddles are r²SCAN+rVV10's. The slab is periodic in its plane, so two bonded atoms may be printed a cell apart.", "the path's start": "Pt49 -0.04 6.41 12.76; Pt53 2.72 6.44 12.75; Pt54 1.35 8.83 12.84; Pt56 4.16 3.91 12.78; Pt57 5.60 6.44 12.75; Pt58 4.16 8.87 12.80; Pt65 4.16 6.37 14.88; F66 4.17 8.34 14.91; F67 4.17 4.41 14.89; F68 1.30 8.81 14.78", "saddle 1": "Pt49 0.04 6.33 12.77; Pt53 2.81 6.39 12.70; Pt54 1.50 8.81 12.79; Pt56 4.24 3.87 12.79; Pt57 5.66 6.42 12.76; Pt58 4.28 8.85 12.81; Pt65 4.18 6.33 14.88; F66 4.11 8.30 14.94; F67 4.23 4.37 14.89; F68 0.63 7.83 14.43", "saddle 2": "Pt49 0.02 6.40 12.84; Pt53 2.76 6.46 12.77; Pt54 1.40 8.84 12.79; Pt56 4.23 3.89 12.80; Pt57 5.62 6.43 12.77; Pt58 4.17 8.84 12.80; Pt65 4.17 6.36 14.91; F66 4.14 8.33 14.96; F67 4.16 4.40 14.92; F68 0.00 6.36 14.78", "saddle 3": "Pt49 0.02 6.40 12.84; Pt53 2.75 6.46 12.76; Pt54 1.39 8.85 12.78; Pt56 4.22 3.90 12.80; Pt57 5.61 6.43 12.77; Pt58 4.17 8.84 12.82; Pt65 4.16 6.36 14.91; F66 4.12 8.32 14.96; F67 4.14 4.39 14.93; F68 0.02 6.32 14.78", "saddle 4": "Pt49 -0.06 6.42 12.77; Pt53 2.65 6.48 12.78; Pt54 1.34 8.87 12.77; Pt56 4.16 3.94 12.78; Pt57 5.69 6.42 12.78; Pt58 4.16 8.88 12.80; Pt65 4.23 6.39 14.86; F66 4.20 8.36 14.89; F67 4.17 4.42 14.88; F68 1.98 6.43 14.90", "the path's end": "Pt49 -0.01 6.39 12.79; Pt53 2.72 6.40 12.79; Pt54 1.35 8.79 12.78; Pt56 4.14 3.90 12.81; Pt57 5.54 6.39 12.77; Pt58 4.14 8.83 12.82; Pt65 4.13 6.35 14.92; F66 4.11 8.33 14.92; F67 4.10 4.38 14.93; F68 4.01 6.37 16.81"}, "notes_on_the_results": {"doubts": ["The program warned of the electronic state or energy of the surface before the step (unconfirmed nonmagnetic state).", "The program warned of the electronic state or energy of the surface after the step (unconfirmed nonmagnetic state).", "The program warned of the electronic state or energy of the path's start (unconfirmed nonmagnetic state).", "The program warned of the electronic state or energy of saddle 1 (unconfirmed nonmagnetic state).", "The program warned of the electronic state or energy of intermediate 1 (unconfirmed nonmagnetic state).", "The program warned of the electronic state or energy of saddle 2 (unconfirmed nonmagnetic state).", "The program warned of the electronic state or energy of intermediate 2 (unconfirmed nonmagnetic state).", "The program warned of the electronic state or energy of saddle 3 (unconfirmed nonmagnetic state).", "The program warned of the electronic state or energy of intermediate 3 (unconfirmed nonmagnetic state).", "The program warned of the electronic state or energy of saddle 4 (unconfirmed nonmagnetic state).", "The program warned of the electronic state or energy of the path's end (unconfirmed nonmagnetic state)."]}, "run_times": ["search for an adatom's site with the learned potential PET-MAD and D3(BJ), 2 runs (71 atoms): 865 to 1,158 s each on 16 vCPUs (AMD EPYC).", "r²SCAN+rVV10 relaxation, with the learned potential PET-MAD choosing the steps, 13 runs (67 to 71 atoms): 140 to 584 s each on 16 vCPUs (AMD EPYC, AMD EPYC 9755, Intel Xeon, Intel Xeon 6975P-C).", "r²SCAN+rVV10 single point, with a search for lower electronic states, 23 runs (67 to 71 atoms): 883 to 4,123 s each on 16 vCPUs (AMD EPYC, AMD EPYC 9755, Intel Xeon, Intel Xeon 6975P-C).", "r²SCAN+rVV10 relaxations of a molecule in the DFT code, from several shapes and spins (4 atoms): 2,376 s on 8 vCPUs (AMD EPYC).", "starts for a second search with the learned potential PET-MAD and D3(BJ), 2 runs (71 atoms): 228 to 416 s each on 8 vCPUs (AMD EPYC, Intel Xeon).", "searches for saddles and their ends with a learned potential, and not DFT, 7 runs (71 atoms): 17 to 56 s each on one shared H100.", "single points on a second search's paths with the learned potential PET-MAD and D3(BJ), 2 runs (71 atoms): 43 to 49 s each on 4 vCPUs (AMD EPYC, Intel Xeon).", "search for the step's paths with the learned potential PET-MAD and D3(BJ), 2 runs (71 atoms): 1,499 to 2,162 s each on 16 vCPUs (AMD EPYC).", "r²SCAN+rVV10 search for saddles and their ends in the DFT code, with the learned potential PET-MAD choosing the steps, 2 runs (71 atoms): 2,899 to 4,842 s each on 16 vCPUs (AMD EPYC).", "relaxations with the learned potential PET-MAD and D3(BJ) (67 atoms): 218 s on 8 vCPUs (AMD EPYC).", "r²SCAN+rVV10 relaxation of a molecule in the DFT code, with the learned potential PET-MAD choosing the steps, 2 runs (4 atoms): 136 to 185 s each on 8 vCPUs (AMD EPYC).", "r²SCAN+rVV10 single point of a molecule in the DFT code, with a search for lower electronic states, 2 runs (4 atoms): 42 to 56 s each on 8 vCPUs (Intel Xeon).", "rev-vdW-DF2 single point of a molecule in the DFT code, with a search for lower electronic states (4 atoms): 27 s on 8 vCPUs (AMD EPYC).", "RPBE single point of a molecule in the DFT code, with a search for lower electronic states (4 atoms): 20 s on 8 vCPUs (Intel Xeon).", "rev-vdW-DF2 single point, with a search for lower electronic states, 2 runs (71 atoms): 670 to 1,552 s each on 16 vCPUs (AMD EPYC 9755, Intel Xeon).", "RPBE single point, with a search for lower electronic states, 2 runs (71 atoms): 605 to 714 s each on 16 vCPUs (AMD EPYC 9755, Intel Xeon 6975P-C).", "rev-vdW-DF2 single points on 3 structures in the DFT code, with a search for lower electronic states (71 atoms): 971 s on 16 vCPUs (AMD EPYC).", "RPBE single points on 3 structures in the DFT code, with a search for lower electronic states (71 atoms): 1,124 s on 16 vCPUs (AMD EPYC).", "r²SCAN+rVV10 force constants by finite differences in the DFT code, 7 runs (67 to 71 atoms): 613 to 3,379 s each on 16 vCPUs (AMD EPYC, AMD EPYC 9755, Intel Xeon 6975P-C).", "r²SCAN+rVV10 force constants by finite differences in the DFT code (4 atoms): 248 s on 8 vCPUs (Intel Xeon).", "search for paths from an adatom's other sides with the learned potential PET-MAD and D3(BJ) (71 atoms): 497 s on 16 vCPUs (AMD EPYC).", "relaxations with a learned potential, and not DFT (71 atoms): 1 s on one shared H100.", "r²SCAN+rVV10 rough relaxation of a proposed saddle across its mode in the DFT code, with the learned potential PET-MAD choosing the steps, 5 runs (71 atoms): 200 to 280 s each on 16 vCPUs (AMD EPYC 9755, Intel Xeon 6975P-C).", "r²SCAN+rVV10 rough relaxation of a proposed minimum in the DFT code, with the learned potential PET-MAD choosing the steps, 4 runs (71 atoms): 209 to 406 s each on 16 vCPUs (AMD EPYC 9755, Intel Xeon 6975P-C).", "rev-vdW-DF2 single points on 6 structures in the DFT code, with a search for lower electronic states (71 atoms): 3,923 s on 16 vCPUs (AMD EPYC 9755).", "RPBE single points on 6 structures in the DFT code, with a search for lower electronic states (71 atoms): 3,196 s on 16 vCPUs (Intel Xeon 6975P-C)."]}